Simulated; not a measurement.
{"formula": "LuCo3B2", "space_group": "P6/mmm", "property": "a calculation that gave no result", "of": "the elastic constants, and the bulk, shear and Young's moduli, in a hybrid", "method": {"name": "small strains in a hybrid, starting from the crystal as relaxed in PBE0", "program": "dft", "in_general": "The crystal is strained slightly along each independent direction, in the hybrid that relaxed it and its own magnetic order. Each cell's atoms are relaxed on a coarse k-mesh, and r²SCAN's change of stress on a fine one corrects for that, except in a magnetic or correlated insulator, or where a strain nearly closes r²SCAN's gap. The moduli are Hill's means at 0 K. The DFT code relaxes the crystal and each strained cell's atoms, and gives the stresses. Our own scripts combine them and fit the constants."}, "notes": ["Its times may leave out other runs that it had begun."], "structure": {"cell": {"a": 5.032, "c": 2.932}, "sites": [["Lu", "1a", 0, 0, 0], ["Co", "3g", 0.5, 0, 0.5], ["B", "2c", "1/3", "2/3", 0]], "relaxed_in": "PBE0", "starting_structure": "a measured one from the Crystallography Open Database"}, "notes_on_the_results": {"notes": ["The electrons did not reach self-consistency."]}, "run_times": {"this_calculation": ["r²SCAN relaxation in a fixed cell for the elastic constants, 14 runs (6 atoms, 4,508 k-points, spin-polarised): from 1.8 min to 9.5 min (both of those: 4 steps) on 16 vCPUs, summing to 67 min.", "PBE0 relaxation in a fixed cell for the elastic constants (6 atoms, 225 k-points, spin-polarised, 5 steps): 4.6 min on 16 vCPUs (Intel Xeon).", "PBE0 relaxation in a fixed cell for the elastic constants, with its SCF unconverged, 2 runs (6 atoms, 225 k-points, spin-polarised): 46 s to 2.0 min each on 16 vCPUs.", "Together these used 20 vCPU-hours."]}}